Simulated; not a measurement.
{"formula": "RhIr6Pt", "space_group": "P4/mmm", "property": "orbital make-up of the electronic states", "method": {"name": "r²SCAN, with Löwdin's projections of the states", "program": "our DFT code", "known_error": "In our tests on 61 crystals, our DFT code and VASP agreed within 0.05 eV on a centre and 1 point on a share nine times in ten, but another choice of orbitals often changes a share by 10 to 60% of itself, and typically moves a centre by 0.1 eV, or by 0.3 for an early metal's d and 0.7 for a metal's p."}, "notes": ["Our DFT code projects the states on free atoms' orbitals, made orthogonal by Löwdin's method, and our own script averages over energy, so counts and shares are approximate.", "A shell's centre is the mean energy of the middle 80% of its filled states, over all its element's atoms, and its marks are the means around their 10% and 90% points. Its count includes its share of the bonds, so a formally empty shell has one too.", "Energies are from the Fermi level, and states are counted down to −12 eV. A shell may have gaps between its marks, so its centre is a mean and needn't be a level. Weight in a distant band can pull a mark far out, and the centre too.", "Densities of states are of both spins, and are converged to about 5%, except beside narrow peaks and in dips. Those at the Fermi level are averaged over about 0.1 eV, so beside a steep edge they take in its tail.", "The rest of the states lies in shells that aren't named, such as most elements' outer s, or in no orbital, as between the atoms. Most metals' empty p shells aren't projected on, so their neighbours' counts and shares take in part of that weight.", "These states are calculated without spin–orbit coupling, which would split Ir 5d and Pt 5d."], "values": {"filled_shells": {"Rh 4d": {"electrons_per_atom": 8.1, "centre_eV": -3.72, "lower_mark_eV": -6.6, "upper_mark_eV": -1.1}, "Ir 5d": {"electrons_per_atom": 7.8, "centre_eV": -3.77, "lower_mark_eV": -6.8, "upper_mark_eV": -0.8}, "Pt 5d": {"electrons_per_atom": 8.8, "centre_eV": -4.6, "lower_mark_eV": -7.1, "upper_mark_eV": -1.5}}, "states_at_the_fermi_level_per_eV_per_atom": 1.09, "mean_states_per_eV_per_atom_in_ranges_from_the_fermi_level": {"−1.5 to 0 eV": 0.95, "−0.3 to 0 eV": 0.95, "0 to 0.3 eV": 1.15, "0 to 1.5 eV": 1.01}, "shares_at_the_fermi_level_percent": {"Ir 5d": 76, "Rh 4d": 11, "Pt 5d": 8, "the rest": 4}, "states_at_the_fermi_level_per_eV_per_atom_of_its_element": {"Rh 4d": 0.94, "Ir 5d": 1.11, "Pt 5d": 0.74}}, "structure": {"cell": {"a": 3.849, "c": 7.702}, "sites": [["Rh", "1a", 0, 0, 0], ["Ir", "1c", 0.5, 0.5, 0], ["Ir", "1d", 0.5, 0.5, 0.5], ["Ir", "4i", 0, 0.5, 0.2462], ["Pt", "1b", 0, 0, 0.5]], "relaxed_in": "r²SCAN", "starting_structure": "a calculated one from the Alexandria database"}, "ground_state": {"method": "r²SCAN", "program": "our DFT code", "energy_above_hull_meV_per_atom": 54, "magnetic_order": "none"}, "notes_on_the_results": {"notes": ["Within 1.5 eV of the Fermi level the density of states, per eV and atom and averaged over about 0.1 eV, is highest (1.48) at +0.45 eV. Within 1.5 eV of the Fermi level it is lowest (0.43) at the upper end of that range."]}, "run_times": {"this_property": ["Our DFT code, r²SCAN single point with density of states (8 atoms, 405 k-points, 2,601-point k-mesh for the density of states): 8 s on 16 vCPUs (AMD EPYC)."]}}